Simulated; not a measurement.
{"formula": "TbCo2In", "space_group": "Pmma", "property": "surface energy and work function", "of": {"face": "(1 0 1)", "terminations": ["Tb, with Co at 0.17 Å beneath it as cut", "Co, with In at 0.28 Å beneath it as cut"]}, "method": {"name": "r²SCAN on a slab", "program": "our DFT code", "known_error": "In our r²SCAN tests on four faces of Fe and Ni, work functions were 0.25 to 1.0 eV too low, and Fe's mean surface energy matched measurement; other magnets' are untested."}, "notes": ["The slab was started in the crystal's magnetic order, and no other was tried at the face.", "The surface stress is rough: in our test on one face of a metal, it went from 0.8 to 1.9 N/m with the mesh and the thickness.", "The moments are sizes, for each element's outermost atoms, however deep those lie. Each is within a sphere whose radius is about 0.4 of its atom's shortest bond, so a change in that bond at the face changes the value by that alone.", "The cut breaks 17.0 Tb–In (3.22 to 3.29 Å), 14.2 Tb–Co (2.72 to 3.17 Å), 11.3 Co–Co (2.43 to 2.77 Å), 2.8 Co–In (2.85 Å) and 2.8 In–In (3.31 Å) bonds per nm², for the two new faces together.", "The slab's two sides differ, so its energy and stress are their means, and any pair of numbers is in the order of the terminations.", "The slab is bare and stoichiometric. A learned potential (PET-OMat) chose its cut and starting positions, from which r²SCAN relaxed it, with its middle held. A reconstruction may have been missed, and no other thickness was tried.", "The remaining notes are on the crystal's structure and ground state.", "Tb is calculated as trivalent, with its 4f electrons held in the core, so their moment and levels are left out. Its PAW file is pslibrary's, regenerated with an added f projector that was set by agreement with VASP.", "r²SCAN puts the magnetic metals Cr, Fe and Co too low in energy beside many of their compounds, so one that has been made can seem unstable, most of all where that element is among its competing phases.", "r²SCAN can give a metal moments that are too large, or that the real one lacks, and can choose the wrong order."], "caution": "The crystal's structure or ground state is in some doubt; see the notes after the results.", "structure": {"cell": {"a": 4.987, "b": 3.993, "c": 7.292}, "sites": [["Tb", "2e", 0.25, 0, 0.2904], ["Co", "2b", 0, 0.5, 0], ["Co", "2e", 0.25, 0, 0.918], ["In", "2f", 0.25, 0.5, 0.6493]], "relaxed_in": "r²SCAN", "starting_structure": "a calculated one from the Materials Project", "slab": {"atoms": 48, "thickness_A": 12.3, "surface_cell": {"a": 3.99, "b": 17.67, "gamma": 90.0}}}, "values": {"mean_surface_energy_J_per_m2": 1.49, "work_function_eV": [3.07, 4.18], "mean_tensile_surface_stress_averaged_over_directions_N_per_m": 1.8, "outer_atoms_move_out_from_slab_middle_A": [{"Tb": 0.06}, {"Co": -0.29}], "moment_within_spheres_of_topmost_atoms_μB": [{"Co": 1.6}, {"Co": 1.84}], "their_moment_within_spheres_in_the_crystal_μB": [{"Co": 1.91}, {"Co": 1.72}]}, "ground_state": {"method": "r²SCAN", "program": "our DFT code", "energy_above_hull_meV_per_atom": 16, "magnetic_order_without_4f_moments": "antiferromagnetic", "kind_of_order_is_decided_in_this_method": false}, "notes_on_the_results": {"notes": ["The remaining notes are on the crystal's structure and ground state.", "The magnetic order is undecided, since the lowest states are too close to rank with confidence."]}, "run_times": {"this_property": ["The learned potential PET-OMat, first guess at the structure, which DFT may not use (16 atoms): 13 s on 4 vCPUs (AMD EPYC).", "The learned potential PET-OMat, screening and relaxations of candidate slabs, 3 runs (at most 96 atoms): from 52 s (1 face) to 2.3 min (13 faces) on 16 vCPUs (Intel Xeon), summing to 4.4 min.", "Our DFT code, r²SCAN relaxation in a fixed cell, 4 runs (spin-polarised, cell with vacuum): from 1.8 min (16 atoms, 80 k-points, 5 steps) to 15 min (48 atoms, 30 k-points, 10 steps) on 16 vCPUs (Intel Xeon), summing to 32 min.", "Our DFT code, r²SCAN single point, 7 runs (spin-polarised): from 79 s (16 atoms, 728 k-points) to 16 min (48 atoms, 56 k-points, cell with vacuum) on 16 vCPUs (Intel Xeon), summing to 51 min.", "Together these used 23 vCPU-hours.", "These runs were for 4 cuts of its faces together."]}}